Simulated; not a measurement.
{"formula": "ErHg3", "space_group": "P6_3/mmc", "property": "surface energy and work function", "of": {"face": "(0 0 0 1)", "termination": "ErHg3, with ErHg3 at 2.46 Å beneath it as cut"}, "method": {"name": "r²SCAN on a slab", "program": "our DFT code", "known_error": "In our r²SCAN tests, work functions were 0.2 eV too low on average and up to 0.7 (37 faces of 16 crystals), and five elements' mean surface energies within 21% of measurement; compounds' are untested."}, "notes": ["The surface stress is rough: in our test on one face of a metal, it went from 0.8 to 1.9 N/m with the mesh and the thickness.", "The cut breaks 16.1 Er–Hg (3.10 Å) and 16.1 Hg–Hg (3.10 Å) bonds per nm², for the two new faces together.", "The slab is bare and stoichiometric. A learned potential (PET-OMat) chose its cut and starting positions, from which r²SCAN relaxed it. A reconstruction may have been missed, and no other thickness was tried.", "The values leave out spin–orbit coupling.", "The remaining notes are on the crystal's structure and ground state.", "Er is calculated as trivalent, with its 4f electrons held in the core, so their moment and levels are left out. Its PAW file is pslibrary's, regenerated with an added f projector that was set by agreement with VASP.", "The ground state's values with spin–orbit coupling are our DFT code's without it, plus the changes that VASP finds in r²SCAN, since our DFT code can't add it with our PAW files that hold 4f electrons in the core."], "caution": "The crystal's structure or ground state is in some doubt; see the notes after the results.", "structure": {"cell": {"a": 6.55, "c": 4.917}, "sites": [["Er", "2c", "1/3", "2/3", 0.25], ["Hg", "6h", 0.8331, 0.6662, 0.25]], "relaxed_in": "r²SCAN", "starting_structure": "a calculated one from the Materials Project", "slab": {"atoms": 24, "thickness_A": 14.8, "surface_cell": {"a": 6.55, "b": 6.55, "gamma": 120.0}}}, "values": {"surface_energy_J_per_m2": 0.73, "work_function_eV": 3.93, "tensile_surface_stress_averaged_over_directions_N_per_m": 2.0, "outer_atoms_move_out_from_slab_middle_A": {"Er": -0.19, "Hg": 0.16}}, "ground_state": {"method": "r²SCAN", "program": "our DFT code", "energy_above_hull_meV_per_atom": 0, "magnetic_order_without_4f_moments": "none"}, "notes_on_the_results": {"notes": ["The remaining notes are on the crystal's structure and ground state.", "Learned potentials relaxed some other structures of this formula and put them higher, and DFT didn't calculate them, so one may still be lower."]}, "run_times": {"this_property": ["The learned potential PET-OMat, first guess at the structure, which DFT may not use (8 atoms): 10 s on 4 vCPUs (Intel Xeon).", "The learned potential PET-OMat, screening and relaxations of candidate slabs, 3 runs (at most 112 atoms): from 24 s (1 face) to 2.5 min (12 faces) on 16 vCPUs (Intel Xeon), summing to 3.5 min.", "Our DFT code, r²SCAN relaxation in a fixed cell, 3 runs (24 atoms, cell with vacuum): from 17 s (36 k-points, 4 steps) to 61 s (36 k-points, 6 steps) on 16 vCPUs (AMD EPYC), summing to 2.0 min.", "Our DFT code, r²SCAN single point, 3 runs (24 atoms, cell with vacuum): from 16 s to 81 s (both of those: 81 k-points) on 16 vCPUs, summing to 2.0 min.", "Our DFT code, r²SCAN single point, 3 runs (8 atoms): from 20 s (1,134 k-points) to 67 s (1,188 k-points) on 4 vCPUs (AMD EPYC), summing to 2.3 min.", "Together these used 2.2 vCPU-hours.", "These runs were for 3 cuts of its faces together."]}}